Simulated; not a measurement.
{"material": "amorphous Sc₀.₆Nb₀.₄O₁.₉ on GaN", "family": "amorphous insulators on GaN and silicon carbide", "design": {"channel": "GaN", "host": "Sc", "guest": "Nb", "share": 0.4, "nitrogen": 0}, "what": "one periodic stack of amorphous Sc₀.₆Nb₀.₄O₁.₉ and GaN(0001), with two interfaces", "formula": "Ga120Nb15Sc23H18N120O81", "method": "Quenched from the melt with the learned potential PET-MAD, and partly relaxed in r²SCAN with the channel's inner planes held. The barriers use this stack's line-up, HSE06 edges for the channel, and dielectric-dependent PBE0 edges for the vibrating glass. The channel is two mirrored halves, whose backs are capped with hydrogen and face each other across a gap.", "check_against_measurements": {"summary": "Barriers for holes were compared with 18 photoemission values from three groups, mostly of simple oxides on GaN. A change of insulator within one group's values was 0.63 eV off, against 1.03 eV for predicting no change, but among the metal oxides alone it was hardly better than predicting no change. Barriers for electrons failed the same check (1.6 eV off, no better than no change), and oxynitrides, the interface's own dipole and the other properties are unchecked.", "properties": {"barrier for holes": {"bar": "missed, with an error in a change of 0.63 eV, where 0.5 was allowed and predicting no change gives 1.03", "least_change_taken_as_resolved": "0.65 eV"}}, "failed": {"barrier for electrons": "an error in a change of 1.63 eV, against a bar of 0.50 and 1.60 for predicting no change"}}, "caveats": ["The hybrid's gaps of these glasses can miss those of real films by about 2 eV either way. Silica's is 9.9 eV against a measured 8.9 (Afanas'ev and Stesmans, 2000), and MgO's barriers on GaN are 2.3 eV for holes and 0.1 for electrons, against a measured 1.2 and 2.8 (Supardan and colleagues, 2019)."], "caution": "Some of these results are doubtful; see the notes after them.", "quench_ps": 14.1, "barriers_ev": {"electrons": 1.042, "holes": 1.496}, "r2scan_gap_at_one_k_point_ev": 2.004, "largest_force_left_ev_angstrom": 0.088, "structure_from_learned_potential": {"lattice_angstrom": [[9.567, 5.524, 0.0], [-9.567, 5.524, 0.0], [0.0, 0.0, 47.419]], "sites_fractional": [["Ga", 0.0015, 0.5003, 0.5915], ["Ga", 0.1712, 0.8338, 0.5916], ["Ga", 0.0011, 0.0009, 0.5918], ["Ga", 0.1716, 0.3333, 0.5918], ["Ga", 0.3347, 0.6636, 0.5922], ["Ga", 0.3336, 0.163, 0.5917], ["Ga", 0.5011, 0.5001, 0.5914], ["Ga", 0.671, 0.8337, 0.5925], ["Ga", 0.5009, 0.0001, 0.5923], ["Ga", 0.6712, 0.3328, 0.592], ["Ga", 0.8341, 0.6633, 0.592], ["Ga", 0.8341, 0.163, 0.5917], ["N", 0.1693, 0.6657, 0.5781], ["N", 0.336, 0.999, 0.5775], ["N", 0.1685, 0.1657, 0.5778], ["N", 0.3354, 0.4998, 0.5774], ["N", 0.5022, 0.8326, 0.5798], ["N", 0.5024, 0.3321, 0.5795], ["N", 0.6692, 0.6667, 0.5782], ["N", 0.8344, 0.9983, 0.5775], ["N", 0.668, 0.1653, 0.5782], ["N", 0.835, 0.4988, 0.5776], ["N", 0.0016, 0.8323, 0.5795], ["N", 0.002, 0.3323, 0.5795], ["Ga", 0.1672, 0.6666, 0.5371], ["Ga", 0.3338, 1.0, 0.5368], ["Ga", 0.1669, 0.1665, 0.537], ["Ga", 0.3335, 0.5, 0.5368], ["Ga", 0.5004, 0.8333, 0.5377], ["Ga", 0.5003, 0.3331, 0.5375], ["Ga", 0.6671, 0.6669, 0.5372], ["Ga", 0.8334, 0.9996, 0.5369], ["Ga", 0.6667, 0.1664, 0.5371], ["Ga", 0.8335, 0.4999, 0.5368], ["Ga", 0.0002, 0.8333, 0.5375], ["Ga", 0.0003, 0.3331, 0.5375], ["N", 0.0, 0.5, 0.5234], ["N", 0.1667, 0.8333, 0.5234], ["N", 0.0, 0.0, 0.5234], ["N", 0.1667, 0.3333, 0.5234], ["N", 0.3333, 0.6667, 0.5234], ["N", 0.3333, 0.1667, 0.5234], ["N", 0.5, 0.5, 0.5234], ["N", 0.6667, 0.8333, 0.5234], ["N", 0.5, 0.0, 0.5234], ["N", 0.6667, 0.3333, 0.5234], ["N", 0.8333, 0.6667, 0.5234], ["N", 0.8333, 0.1667, 0.5234], ["Ga", 0.0, 0.5, 0.4822], ["Ga", 0.1667, 0.8333, 0.4822], ["Ga", 0.0, 0.0, 0.4822], ["Ga", 0.1667, 0.3333, 0.4822], ["Ga", 0.3333, 0.6667, 0.4822], ["Ga", 0.3333, 0.1667, 0.4822], ["Ga", 0.5, 0.5, 0.4822], ["Ga", 0.6667, 0.8333, 0.4822], ["Ga", 0.5, 0.0, 0.4822], ["Ga", 0.6667, 0.3333, 0.4822], ["Ga", 0.8333, 0.6667, 0.4822], ["Ga", 0.8333, 0.1667, 0.4822], ["N", 0.1667, 0.6667, 0.4687], ["N", 0.3333, 1.0, 0.4687], ["N", 0.1667, 0.1667, 0.4687], ["N", 0.3333, 0.5, 0.4687], ["N", 0.5, 0.8333, 0.4687], ["N", 0.5, 0.3333, 0.4687], ["N", 0.6667, 0.6667, 0.4687], ["N", 0.8333, 1.0, 0.4687], ["N", 0.6667, 0.1667, 0.4687], ["N", 0.8333, 0.5, 0.4687], ["N", 0.0, 0.8333, 0.4687], ["N", 1.0, 0.3333, 0.4687], ["Ga", 0.1667, 0.6667, 0.4274], ["Ga", 0.3333, 1.0, 0.4274], ["Ga", 0.1667, 0.1667, 0.4274], ["Ga", 0.3333, 0.5, 0.4274], ["Ga", 0.5, 0.8333, 0.4274], ["Ga", 0.5, 0.3333, 0.4274], ["Ga", 0.6667, 0.6667, 0.4274], ["Ga", 0.8333, 1.0, 0.4274], ["Ga", 0.6667, 0.1667, 0.4274], ["Ga", 0.8333, 0.5, 0.4274], ["Ga", 0.0, 0.8333, 0.4274], ["Ga", 1.0, 0.3333, 0.4274], ["N", 0.0, 0.5, 0.4139], ["N", 0.1667, 0.8333, 0.4139], ["N", 0.0, 0.0, 0.4139], ["N", 0.1667, 0.3333, 0.4139], ["N", 0.3333, 0.6667, 0.4139], ["N", 0.3333, 0.1667, 0.4139], ["N", 0.5, 0.5, 0.4139], ["N", 0.6667, 0.8333, 0.4139], ["N", 0.5, 0.0, 0.4139], ["N", 0.6667, 0.3333, 0.4139], ["N", 0.8333, 0.6667, 0.4139], ["N", 0.8333, 0.1667, 0.4139], ["Ga", 0.0, 0.5, 0.3726], ["Ga", 0.1667, 0.8333, 0.3726], ["Ga", 0.0, 0.0, 0.3726], ["Ga", 0.1667, 0.3333, 0.3726], ["Ga", 0.3333, 0.6667, 0.3726], ["Ga", 0.3333, 0.1667, 0.3726], ["Ga", 0.5, 0.5, 0.3726], ["Ga", 0.6667, 0.8333, 0.3726], ["Ga", 0.5, 0.0, 0.3726], ["Ga", 0.6667, 0.3333, 0.3726], ["Ga", 0.8333, 0.6667, 0.3726], ["Ga", 0.8333, 0.1667, 0.3726], ["N", 0.1667, 0.6667, 0.3591], ["N", 0.3333, 1.0, 0.3591], ["N", 0.1667, 0.1667, 0.3591], ["N", 0.3333, 0.5, 0.3591], ["N", 0.5, 0.8333, 0.3591], ["N", 0.5, 0.3333, 0.3591], ["N", 0.6667, 0.6667, 0.3591], ["N", 0.8333, 1.0, 0.3591], ["N", 0.6667, 0.1667, 0.3591], ["N", 0.8333, 0.5, 0.3591], ["N", 0.0, 0.8333, 0.3591], ["N", 1.0, 0.3333, 0.3591], ["H", 0.3333, 1.0, 0.3376], ["H", 0.1667, 0.1667, 0.3376], ["H", 0.3333, 0.5, 0.3376], ["H", 0.5, 0.8333, 0.3376], ["H", 0.6667, 0.6667, 0.3376], ["H", 0.6667, 0.1667, 0.3376], ["H", 0.8333, 0.5, 0.3376], ["H", 0.0, 0.8333, 0.3376], ["H", 1.0, 0.3333, 0.3376], ["Ga", 0.9991, 0.5006, 0.9968], ["Ga", 0.1697, 0.8353, 0.9996], ["Ga", 0.0021, 0.0005, 0.9999], ["Ga", 0.1656, 0.3329, 0.0012], ["Ga", 0.334, 0.6667, 0.0015], ["Ga", 0.3305, 0.164, 0.9994], ["Ga", 0.4977, 0.4983, 0.0016], ["Ga", 0.6711, 0.8372, 0.0007], ["Ga", 0.5016, 0.9997, 0.0024], ["Ga", 0.6646, 0.3326, 0.9993], ["Ga", 0.8282, 0.6611, 0.0009], ["Ga", 0.829, 0.1723, 0.0036], ["N", 0.1641, 0.6664, 0.0127], ["N", 0.3332, 0.0009, 0.0139], ["N", 0.1663, 0.1663, 0.0138], ["N", 0.3323, 0.4999, 0.0141], ["N", 0.5021, 0.8318, 0.0145], ["N", 0.4971, 0.33, 0.0134], ["N", 0.6641, 0.6656, 0.0141], ["N", 0.8384, 0.0065, 0.0144], ["N", 0.6611, 0.1686, 0.0153], ["N", 0.8339, 0.4975, 0.0131], ["N", 0.9991, 0.831, 0.0124], ["N", 0.002, 0.3387, 0.0135], ["Ga", 0.1654, 0.6661, 0.0542], ["Ga", 0.3331, 0.0004, 0.0549], ["Ga", 0.1667, 0.1664, 0.0548], ["Ga", 0.3334, 0.5001, 0.0552], ["Ga", 0.5007, 0.8329, 0.0552], ["Ga", 0.4998, 0.3322, 0.0545], ["Ga", 0.6664, 0.6667, 0.055], ["Ga", 0.8345, 0.0007, 0.0551], ["Ga", 0.6656, 0.1674, 0.0557], ["Ga", 0.8339, 0.4992, 0.0543], ["Ga", 0.0001, 0.8331, 0.0543], ["Ga", 0.001, 0.3353, 0.0547], ["N", 0.0, 0.5, 0.0683], ["N", 0.1667, 0.8333, 0.0683], ["N", 0.0, 0.0, 0.0683], ["N", 0.1667, 0.3333, 0.0683], ["N", 0.3333, 0.6667, 0.0683], ["N", 0.3333, 0.1667, 0.0683], ["N", 0.5, 0.5, 0.0683], ["N", 0.6667, 0.8333, 0.0683], ["N", 0.5, 0.0, 0.0683], ["N", 0.6667, 0.3333, 0.0683], ["N", 0.8333, 0.6667, 0.0683], ["N", 0.8333, 0.1667, 0.0683], ["Ga", 0.0, 0.5, 0.1095], ["Ga", 0.1667, 0.8333, 0.1095], ["Ga", 0.0, 0.0, 0.1095], ["Ga", 0.1667, 0.3333, 0.1095], ["Ga", 0.3333, 0.6667, 0.1095], ["Ga", 0.3333, 0.1667, 0.1095], ["Ga", 0.5, 0.5, 0.1095], ["Ga", 0.6667, 0.8333, 0.1095], ["Ga", 0.5, 0.0, 0.1095], ["Ga", 0.6667, 0.3333, 0.1095], ["Ga", 0.8333, 0.6667, 0.1095], ["Ga", 0.8333, 0.1667, 0.1095], ["N", 0.1667, 0.6667, 0.123], ["N", 0.3333, 1.0, 0.123], ["N", 0.1667, 0.1667, 0.123], ["N", 0.3333, 0.5, 0.123], ["N", 0.5, 0.8333, 0.123], ["N", 0.5, 0.3333, 0.123], ["N", 0.6667, 0.6667, 0.123], ["N", 0.8333, 1.0, 0.123], ["N", 0.6667, 0.1667, 0.123], ["N", 0.8333, 0.5, 0.123], ["N", 0.0, 0.8333, 0.123], ["N", 1.0, 0.3333, 0.123], ["Ga", 0.1667, 0.6667, 0.1643], ["Ga", 0.3333, 1.0, 0.1643], ["Ga", 0.1667, 0.1667, 0.1643], ["Ga", 0.3333, 0.5, 0.1643], ["Ga", 0.5, 0.8333, 0.1643], ["Ga", 0.5, 0.3333, 0.1643], ["Ga", 0.6667, 0.6667, 0.1643], ["Ga", 0.8333, 1.0, 0.1643], ["Ga", 0.6667, 0.1667, 0.1643], ["Ga", 0.8333, 0.5, 0.1643], ["Ga", 0.0, 0.8333, 0.1643], ["Ga", 1.0, 0.3333, 0.1643], ["N", 0.0, 0.5, 0.1778], ["N", 0.1667, 0.8333, 0.1778], ["N", 0.0, 0.0, 0.1778], ["N", 0.1667, 0.3333, 0.1778], ["N", 0.3333, 0.6667, 0.1778], ["N", 0.3333, 0.1667, 0.1778], ["N", 0.5, 0.5, 0.1778], ["N", 0.6667, 0.8333, 0.1778], ["N", 0.5, 0.0, 0.1778], ["N", 0.6667, 0.3333, 0.1778], ["N", 0.8333, 0.6667, 0.1778], ["N", 0.8333, 0.1667, 0.1778], ["Ga", 0.0, 0.5, 0.2191], ["Ga", 0.1667, 0.8333, 0.2191], ["Ga", 0.0, 0.0, 0.2191], ["Ga", 0.1667, 0.3333, 0.2191], ["Ga", 0.3333, 0.6667, 0.2191], ["Ga", 0.3333, 0.1667, 0.2191], ["Ga", 0.5, 0.5, 0.2191], ["Ga", 0.6667, 0.8333, 0.2191], ["Ga", 0.5, 0.0, 0.2191], ["Ga", 0.6667, 0.3333, 0.2191], ["Ga", 0.8333, 0.6667, 0.2191], ["Ga", 0.8333, 0.1667, 0.2191], ["N", 0.1667, 0.6667, 0.2326], ["N", 0.3333, 1.0, 0.2326], ["N", 0.1667, 0.1667, 0.2326], ["N", 0.3333, 0.5, 0.2326], ["N", 0.5, 0.8333, 0.2326], ["N", 0.5, 0.3333, 0.2326], ["N", 0.6667, 0.6667, 0.2326], ["N", 0.8333, 1.0, 0.2326], ["N", 0.6667, 0.1667, 0.2326], ["N", 0.8333, 0.5, 0.2326], ["N", 0.0, 0.8333, 0.2326], ["N", 1.0, 0.3333, 0.2326], ["H", 0.3333, 1.0, 0.2541], ["H", 0.1667, 0.1667, 0.2541], ["H", 0.3333, 0.5, 0.2541], ["H", 0.5, 0.8333, 0.2541], ["H", 0.6667, 0.6667, 0.2541], ["H", 0.6667, 0.1667, 0.2541], ["H", 0.8333, 0.5, 0.2541], ["H", 0.0, 0.8333, 0.2541], ["H", 1.0, 0.3333, 0.2541], ["O", 0.7211, 0.8677, 0.9639], ["Nb", 0.188, 0.9915, 0.931], ["O", 0.4966, 0.6179, 0.6783], ["O", 0.6592, 0.2534, 0.8123], ["O", 0.9977, 0.0251, 0.6303], ["O", 0.6356, 0.7467, 0.8194], ["O", 0.6624, 0.4928, 0.8367], ["O", 0.4806, 0.4661, 0.9625], ["O", 0.4941, 0.9671, 0.9643], ["O", 0.214, 0.423, 0.7995], ["O", 0.1838, 0.0075, 0.6763], ["O", 0.1653, 0.968, 0.8833], ["Sc", 0.6273, 0.7913, 0.8923], ["Sc", 0.1233, 0.4505, 0.9303], ["Sc", 0.315, 0.7348, 0.8761], ["O", 0.0072, 0.9988, 0.9601], ["O", 0.1821, 0.5485, 0.8576], ["O", 0.2972, 0.1527, 0.9602], ["Nb", 0.6486, 0.4866, 0.9351], ["Nb", 0.4567, 0.3998, 0.7604], ["O", 0.8054, 0.9507, 0.9128], ["Sc", 0.0157, 0.332, 0.6917], ["O", 0.9005, 0.8151, 0.8371], ["Sc", 0.1786, 0.2013, 0.7996], ["O", 0.1834, 0.794, 0.8344], ["O", 0.8064, 0.1866, 0.9659], ["Sc", 0.5046, 0.0823, 0.8858], ["Sc", 0.01, 0.8339, 0.6883], ["Nb", 0.8409, 0.4954, 0.6557], ["O", 0.9997, 0.8287, 0.7293], ["Sc", 0.6721, 0.16, 0.6554], ["O", 0.5008, 0.5235, 0.63], ["Nb", 0.5441, 0.848, 0.8302], ["O", 0.6809, 0.0091, 0.8112], ["O", 0.8571, 0.2606, 0.8549], ["O", 0.2117, 0.166, 0.9128], ["O", 0.959, 0.2384, 0.9213], ["O", 0.4616, 0.9256, 0.8586], ["O", 0.9699, 0.4611, 0.8165], ["Sc", 0.8445, 0.2446, 0.8142], ["O", 0.1422, 0.0204, 0.7791], ["O", 0.3122, 0.1321, 0.6301], ["O", 0.7164, 0.0314, 0.6787], ["O", 0.3227, 0.6699, 0.9624], ["Nb", 0.8351, 0.9999, 0.657], ["O", 0.6875, 0.1602, 0.904], ["O", 0.7061, 0.3363, 0.6309], ["O", 0.6995, 0.8383, 0.6316], ["O", 0.3302, 0.3342, 0.6764], ["O", 0.2485, 0.2867, 0.761], ["Nb", 0.3459, 0.503, 0.6565], ["Nb", 0.0013, 0.8538, 0.7678], ["O", 0.3534, 0.9926, 0.9176], ["Nb", 0.5448, 0.3089, 0.8271], ["O", 0.4101, 0.2889, 0.7989], ["O", 0.1594, 0.0566, 0.835], ["Nb", 0.3681, 0.8303, 0.9408], ["Sc", 0.3186, 0.5227, 0.8356], ["O", 0.9848, 0.4522, 0.9026], ["O", 0.4959, 0.1548, 0.6766], ["O", 0.8107, 0.1319, 0.6302], ["Sc", 0.9962, 0.6302, 0.9175], ["Sc", 0.7466, 0.6527, 0.8081], ["O", 0.8393, 0.8413, 0.6764], ["Sc", 0.1762, 0.6675, 0.6547], ["O", 0.4796, 0.8293, 0.9105], ["Sc", 0.5024, 0.3317, 0.6882], ["O", 0.9958, 0.4956, 0.9571], ["Nb", 0.2157, 0.4595, 0.7581], ["Nb", 0.3373, 0.9932, 0.6567], ["O", 0.8415, 0.8462, 0.783], ["Sc", 0.1715, 0.1654, 0.6526], ["Sc", 0.8786, 0.0771, 0.9472], ["O", 0.9994, 0.5243, 0.6305], ["O", 0.9713, 0.1509, 0.808], ["O", 0.3672, 0.7185, 0.8151], ["O", 0.3032, 0.8414, 0.6781], ["O", 0.5041, 0.3321, 0.7301], ["O", 0.2919, 0.4488, 0.9137], ["O", 0.6691, 0.6568, 0.9157], ["O", 0.1877, 0.608, 0.7655], ["O", 0.1846, 0.4999, 0.6766], ["Sc", 0.8292, 0.8085, 0.9395], ["O", 0.794, 0.6378, 0.9623], ["O", 0.0146, 0.8258, 0.9243], ["Sc", 0.8419, 0.1224, 0.8849], ["O", 0.4626, 0.6839, 0.8638], ["O", 0.2077, 0.8641, 0.9605], ["O", 0.4647, 0.204, 0.8605], ["O", 0.4091, 0.5385, 0.7485], ["O", 0.9901, 0.6701, 0.8742], ["O", 0.3194, 0.6379, 0.6314], ["Sc", 0.8098, 0.3116, 0.9326], ["Sc", 0.8391, 0.9556, 0.8195], ["O", 0.0025, 0.1559, 0.6768], ["O", 0.2058, 0.339, 0.63], ["O", 0.4871, 0.353, 0.9164], ["O", 0.4983, 0.0193, 0.6316], ["O", 0.994, 0.6495, 0.6765], ["O", 0.2052, 0.692, 0.9142], ["O", 0.072, 0.361, 0.7323], ["O", 0.7207, 0.9339, 0.8606], ["O", 0.2021, 0.8365, 0.63], ["O", 0.3021, 0.3389, 0.8498], ["Nb", 0.0678, 0.8402, 0.8529], ["O", 0.6255, 0.5222, 0.7783], ["Sc", 0.1291, 0.6404, 0.8024], ["Sc", 0.6713, 0.6653, 0.6548], ["Sc", 0.9751, 0.4711, 0.8601], ["O", 0.1791, 0.3393, 0.962], ["O", 0.9902, 0.7064, 0.7895], ["O", 0.6678, 0.3488, 0.9603], ["O", 0.029, 0.1453, 0.8708], ["Nb", 0.3245, 0.3371, 0.9371], ["O", 0.7838, 0.4784, 0.9141], ["Nb", 0.1985, 0.1658, 0.8679], ["O", 0.8444, 0.3449, 0.6775], ["O", 0.6872, 0.4977, 0.6766], ["O", 0.8128, 0.6311, 0.6308]]}, "structure_after_r2scan": {"lattice_angstrom": [[9.567, 5.524, 0.0], [-9.567, 5.524, 0.0], [0.0, 0.0, 47.419]], "sites_fractional": [["Ga", 0.0005, 0.5019, 0.5912], ["Ga", 0.1704, 0.8351, 0.5912], ["Ga", 0.0, 0.0024, 0.5913], ["Ga", 0.1709, 0.3348, 0.5913], ["Ga", 0.3333, 0.6647, 0.5919], ["Ga", 0.3325, 0.1641, 0.5913], ["Ga", 0.4998, 0.5017, 0.5911], ["Ga", 0.6701, 0.835, 0.592], ["Ga", 0.4998, 0.0015, 0.592], ["Ga", 0.6702, 0.3341, 0.5915], ["Ga", 0.8328, 0.6645, 0.5915], ["Ga", 0.8328, 0.1641, 0.5911], ["N", 0.1683, 0.667, 0.5779], ["N", 0.3352, 0.0003, 0.5772], ["N", 0.1678, 0.1671, 0.5775], ["N", 0.3346, 0.5014, 0.5771], ["N", 0.5011, 0.8338, 0.5796], ["N", 0.5016, 0.3337, 0.5793], ["N", 0.6681, 0.6679, 0.578], ["N", 0.8335, 0.9995, 0.5772], ["N", 0.667, 0.1665, 0.578], ["N", 0.8343, 0.5002, 0.5773], ["N", 0.0009, 0.8336, 0.5793], ["N", 0.001, 0.3337, 0.5792], ["Ga", 0.1671, 0.6668, 0.537], ["Ga", 0.3338, 0.0001, 0.5367], ["Ga", 0.1668, 0.1667, 0.5369], ["Ga", 0.3335, 0.5003, 0.5367], ["Ga", 0.5002, 0.8335, 0.5377], ["Ga", 0.5002, 0.3334, 0.5375], ["Ga", 0.667, 0.6671, 0.5371], ["Ga", 0.8333, 0.9998, 0.5367], ["Ga", 0.6665, 0.1665, 0.5371], ["Ga", 0.8334, 0.5001, 0.5367], ["Ga", 0.0001, 0.8334, 0.5375], ["Ga", 0.0002, 0.3334, 0.5374], ["N", 0.0, 0.5, 0.5234], ["N", 0.1667, 0.8333, 0.5234], ["N", 0.0, 0.0, 0.5234], ["N", 0.1667, 0.3333, 0.5234], ["N", 0.3333, 0.6667, 0.5234], ["N", 0.3333, 0.1667, 0.5234], ["N", 0.5, 0.5, 0.5234], ["N", 0.6667, 0.8333, 0.5234], ["N", 0.5, 0.0, 0.5234], ["N", 0.6667, 0.3333, 0.5234], ["N", 0.8333, 0.6667, 0.5234], ["N", 0.8333, 0.1667, 0.5234], ["Ga", 0.0, 0.5, 0.4822], ["Ga", 0.1667, 0.8333, 0.4822], ["Ga", 0.0, 0.0, 0.4822], ["Ga", 0.1667, 0.3333, 0.4822], ["Ga", 0.3333, 0.6667, 0.4822], ["Ga", 0.3333, 0.1667, 0.4822], ["Ga", 0.5, 0.5, 0.4822], ["Ga", 0.6667, 0.8333, 0.4822], ["Ga", 0.5, 0.0, 0.4822], ["Ga", 0.6667, 0.3333, 0.4822], ["Ga", 0.8333, 0.6667, 0.4822], ["Ga", 0.8333, 0.1667, 0.4822], ["N", 0.1667, 0.6667, 0.4687], ["N", 0.3333, 1.0, 0.4687], ["N", 0.1667, 0.1667, 0.4687], ["N", 0.3333, 0.5, 0.4687], ["N", 0.5, 0.8333, 0.4687], ["N", 0.5, 0.3333, 0.4687], ["N", 0.6667, 0.6667, 0.4687], ["N", 0.8333, 1.0, 0.4687], ["N", 0.6667, 0.1667, 0.4687], ["N", 0.8333, 0.5, 0.4687], ["N", 0.0, 0.8333, 0.4687], ["N", 1.0, 0.3333, 0.4687], ["Ga", 0.1667, 0.6667, 0.4274], ["Ga", 0.3333, 1.0, 0.4274], ["Ga", 0.1667, 0.1667, 0.4274], ["Ga", 0.3333, 0.5, 0.4274], ["Ga", 0.5, 0.8333, 0.4274], ["Ga", 0.5, 0.3333, 0.4274], ["Ga", 0.6667, 0.6667, 0.4274], ["Ga", 0.8333, 1.0, 0.4274], ["Ga", 0.6667, 0.1667, 0.4274], ["Ga", 0.8333, 0.5, 0.4274], ["Ga", 0.0, 0.8333, 0.4274], ["Ga", 1.0, 0.3333, 0.4274], ["N", 0.0, 0.5, 0.4139], ["N", 0.1667, 0.8333, 0.4139], ["N", 0.0, 0.0, 0.4139], ["N", 0.1667, 0.3333, 0.4139], ["N", 0.3333, 0.6667, 0.4139], ["N", 0.3333, 0.1667, 0.4139], ["N", 0.5, 0.5, 0.4139], ["N", 0.6667, 0.8333, 0.4139], ["N", 0.5, 0.0, 0.4139], ["N", 0.6667, 0.3333, 0.4139], ["N", 0.8333, 0.6667, 0.4139], ["N", 0.8333, 0.1667, 0.4139], ["Ga", 0.0, 0.5, 0.3726], ["Ga", 0.1667, 0.8333, 0.3726], ["Ga", 0.0, 0.0, 0.3726], ["Ga", 0.1667, 0.3333, 0.3726], ["Ga", 0.3333, 0.6667, 0.3726], ["Ga", 0.3333, 0.1667, 0.3726], ["Ga", 0.5, 0.5, 0.3726], ["Ga", 0.6667, 0.8333, 0.3726], ["Ga", 0.5, 0.0, 0.3726], ["Ga", 0.6667, 0.3333, 0.3726], ["Ga", 0.8333, 0.6667, 0.3726], ["Ga", 0.8333, 0.1667, 0.3726], ["N", 0.1667, 0.6667, 0.3591], ["N", 0.3333, 1.0, 0.3591], ["N", 0.1667, 0.1667, 0.3591], ["N", 0.3333, 0.5, 0.3591], ["N", 0.5, 0.8333, 0.3591], ["N", 0.5, 0.3333, 0.3591], ["N", 0.6667, 0.6667, 0.3591], ["N", 0.8333, 1.0, 0.3591], ["N", 0.6667, 0.1667, 0.3591], ["N", 0.8333, 0.5, 0.3591], ["N", 0.0, 0.8333, 0.3591], ["N", 1.0, 0.3333, 0.3591], ["H", 0.3333, 1.0, 0.3376], ["H", 0.1667, 0.1667, 0.3376], ["H", 0.3333, 0.5, 0.3376], ["H", 0.5, 0.8333, 0.3376], ["H", 0.6667, 0.6667, 0.3376], ["H", 0.6667, 0.1667, 0.3376], ["H", 0.8333, 0.5, 0.3376], ["H", 0.0, 0.8333, 0.3376], ["H", 1.0, 0.3333, 0.3376], ["Ga", 0.9985, 0.4996, 0.9966], ["Ga", 0.1689, 0.8342, 0.9992], ["Ga", 0.0019, 0.0, 0.9996], ["Ga", 0.1651, 0.3322, 0.0011], ["Ga", 0.3337, 0.666, 0.002], ["Ga", 0.3298, 0.1631, 0.9991], ["Ga", 0.497, 0.498, 0.0012], ["Ga", 0.6706, 0.837, 0.0004], ["Ga", 0.5008, 0.9992, 0.0022], ["Ga", 0.6638, 0.3319, 0.999], ["Ga", 0.8277, 0.6605, 0.0007], ["Ga", 0.8279, 0.172, 0.0032], ["N", 0.1637, 0.6656, 0.0127], ["N", 0.3323, 0.0, 0.0137], ["N", 0.1662, 0.1657, 0.0137], ["N", 0.3318, 0.4988, 0.0141], ["N", 0.5022, 0.8321, 0.0145], ["N", 0.4966, 0.3299, 0.0131], ["N", 0.6637, 0.6653, 0.0138], ["N", 0.8383, 0.0064, 0.0141], ["N", 0.6602, 0.1682, 0.0152], ["N", 0.8331, 0.4968, 0.0129], ["N", 0.9986, 0.8304, 0.0122], ["N", 0.0013, 0.3379, 0.0134], ["Ga", 0.1651, 0.6661, 0.0542], ["Ga", 0.333, 0.0004, 0.0547], ["Ga", 0.1667, 0.1664, 0.0547], ["Ga", 0.3334, 0.4998, 0.0552], ["Ga", 0.5008, 0.8331, 0.0552], ["Ga", 0.4996, 0.3322, 0.0544], ["Ga", 0.6662, 0.6666, 0.0549], ["Ga", 0.8345, 0.0009, 0.0549], ["Ga", 0.6654, 0.1673, 0.0556], ["Ga", 0.8338, 0.4991, 0.0542], ["Ga", 0.0, 0.833, 0.0542], ["Ga", 0.0009, 0.3352, 0.0546], ["N", 0.0, 0.5, 0.0683], ["N", 0.1667, 0.8333, 0.0683], ["N", 0.0, 0.0, 0.0683], ["N", 0.1667, 0.3333, 0.0683], ["N", 0.3333, 0.6667, 0.0683], ["N", 0.3333, 0.1667, 0.0683], ["N", 0.5, 0.5, 0.0683], ["N", 0.6667, 0.8333, 0.0683], ["N", 0.5, 0.0, 0.0683], ["N", 0.6667, 0.3333, 0.0683], ["N", 0.8333, 0.6667, 0.0683], ["N", 0.8333, 0.1667, 0.0683], ["Ga", 0.0, 0.5, 0.1095], ["Ga", 0.1667, 0.8333, 0.1095], ["Ga", 0.0, 0.0, 0.1095], ["Ga", 0.1667, 0.3333, 0.1095], ["Ga", 0.3333, 0.6667, 0.1095], ["Ga", 0.3333, 0.1667, 0.1095], ["Ga", 0.5, 0.5, 0.1095], ["Ga", 0.6667, 0.8333, 0.1095], ["Ga", 0.5, 0.0, 0.1095], ["Ga", 0.6667, 0.3333, 0.1095], ["Ga", 0.8333, 0.6667, 0.1095], ["Ga", 0.8333, 0.1667, 0.1095], ["N", 0.1667, 0.6667, 0.123], ["N", 0.3333, 1.0, 0.123], ["N", 0.1667, 0.1667, 0.123], ["N", 0.3333, 0.5, 0.123], ["N", 0.5, 0.8333, 0.123], ["N", 0.5, 0.3333, 0.123], ["N", 0.6667, 0.6667, 0.123], ["N", 0.8333, 1.0, 0.123], ["N", 0.6667, 0.1667, 0.123], ["N", 0.8333, 0.5, 0.123], ["N", 0.0, 0.8333, 0.123], ["N", 1.0, 0.3333, 0.123], ["Ga", 0.1667, 0.6667, 0.1643], ["Ga", 0.3333, 1.0, 0.1643], ["Ga", 0.1667, 0.1667, 0.1643], ["Ga", 0.3333, 0.5, 0.1643], ["Ga", 0.5, 0.8333, 0.1643], ["Ga", 0.5, 0.3333, 0.1643], ["Ga", 0.6667, 0.6667, 0.1643], ["Ga", 0.8333, 1.0, 0.1643], ["Ga", 0.6667, 0.1667, 0.1643], ["Ga", 0.8333, 0.5, 0.1643], ["Ga", 0.0, 0.8333, 0.1643], ["Ga", 1.0, 0.3333, 0.1643], ["N", 0.0, 0.5, 0.1778], ["N", 0.1667, 0.8333, 0.1778], ["N", 0.0, 0.0, 0.1778], ["N", 0.1667, 0.3333, 0.1778], ["N", 0.3333, 0.6667, 0.1778], ["N", 0.3333, 0.1667, 0.1778], ["N", 0.5, 0.5, 0.1778], ["N", 0.6667, 0.8333, 0.1778], ["N", 0.5, 0.0, 0.1778], ["N", 0.6667, 0.3333, 0.1778], ["N", 0.8333, 0.6667, 0.1778], ["N", 0.8333, 0.1667, 0.1778], ["Ga", 0.0, 0.5, 0.2191], ["Ga", 0.1667, 0.8333, 0.2191], ["Ga", 0.0, 0.0, 0.2191], ["Ga", 0.1667, 0.3333, 0.2191], ["Ga", 0.3333, 0.6667, 0.2191], ["Ga", 0.3333, 0.1667, 0.2191], ["Ga", 0.5, 0.5, 0.2191], ["Ga", 0.6667, 0.8333, 0.2191], ["Ga", 0.5, 0.0, 0.2191], ["Ga", 0.6667, 0.3333, 0.2191], ["Ga", 0.8333, 0.6667, 0.2191], ["Ga", 0.8333, 0.1667, 0.2191], ["N", 0.1667, 0.6667, 0.2326], ["N", 0.3333, 1.0, 0.2326], ["N", 0.1667, 0.1667, 0.2326], ["N", 0.3333, 0.5, 0.2326], ["N", 0.5, 0.8333, 0.2326], ["N", 0.5, 0.3333, 0.2326], ["N", 0.6667, 0.6667, 0.2326], ["N", 0.8333, 1.0, 0.2326], ["N", 0.6667, 0.1667, 0.2326], ["N", 0.8333, 0.5, 0.2326], ["N", 0.0, 0.8333, 0.2326], ["N", 1.0, 0.3333, 0.2326], ["H", 0.3333, 1.0, 0.2541], ["H", 0.1667, 0.1667, 0.2541], ["H", 0.3333, 0.5, 0.2541], ["H", 0.5, 0.8333, 0.2541], ["H", 0.6667, 0.6667, 0.2541], ["H", 0.6667, 0.1667, 0.2541], ["H", 0.8333, 0.5, 0.2541], ["H", 0.0, 0.8333, 0.2541], ["H", 1.0, 0.3333, 0.2541], ["O", 0.7184, 0.8666, 0.9635], ["Nb", 0.1872, 0.9887, 0.9303], ["O", 0.4935, 0.6235, 0.6774], ["O", 0.6403, 0.25, 0.8166], ["O", 0.9956, 0.0286, 0.6294], ["O", 0.6329, 0.7521, 0.8193], ["O", 0.6381, 0.4922, 0.8353], ["O", 0.4794, 0.4671, 0.9622], ["O", 0.4923, 0.9682, 0.9641], ["O", 0.2056, 0.4215, 0.799], ["O", 0.1807, 0.0103, 0.6752], ["O", 0.1667, 0.9687, 0.8824], ["Sc", 0.6282, 0.7907, 0.892], ["Sc", 0.117, 0.4436, 0.9301], ["Sc", 0.3156, 0.7263, 0.8783], ["O", 0.0049, 0.9971, 0.9597], ["O", 0.1812, 0.551, 0.8567], ["O", 0.2975, 0.1505, 0.9598], ["Nb", 0.647, 0.4859, 0.9351], ["Nb", 0.4413, 0.3944, 0.7596], ["O", 0.8059, 0.9487, 0.9124], ["Sc", 0.0078, 0.3318, 0.6908], ["O", 0.8947, 0.8128, 0.8361], ["Sc", 0.1674, 0.2025, 0.8006], ["O", 0.1613, 0.7971, 0.8273], ["O", 0.8012, 0.1825, 0.9656], ["Sc", 0.4966, 0.0809, 0.8853], ["Sc", 0.0074, 0.8378, 0.6874], ["Nb", 0.8373, 0.4988, 0.6549], ["O", 0.9899, 0.8389, 0.7282], ["Sc", 0.6692, 0.1633, 0.6549], ["O", 0.4981, 0.5275, 0.6294], ["Nb", 0.5362, 0.848, 0.8305], ["O", 0.6724, 0.0118, 0.8117], ["O", 0.8579, 0.2603, 0.8551], ["O", 0.211, 0.1627, 0.9127], ["O", 0.9525, 0.2359, 0.9213], ["O", 0.445, 0.9176, 0.8593], ["O", 0.9508, 0.4572, 0.8163], ["Sc", 0.8277, 0.2381, 0.815], ["O", 0.1218, 0.0157, 0.7799], ["O", 0.3094, 0.1341, 0.6294], ["O", 0.713, 0.034, 0.6779], ["O", 0.3272, 0.6685, 0.963], ["Nb", 0.8321, 0.003, 0.6562], ["O", 0.6822, 0.1592, 0.9028], ["O", 0.7036, 0.3391, 0.6301], ["O", 0.6973, 0.8412, 0.6308], ["O", 0.3286, 0.3372, 0.6753], ["O", 0.2327, 0.2818, 0.7609], ["Nb", 0.3423, 0.5055, 0.656], ["Nb", 0.9804, 0.8551, 0.7666], ["O", 0.3488, 0.9843, 0.9171], ["Nb", 0.5213, 0.306, 0.8283], ["O", 0.4003, 0.2797, 0.797], ["O", 0.1504, 0.0545, 0.835], ["Nb", 0.3672, 0.8259, 0.9415], ["Sc", 0.315, 0.5245, 0.8339], ["O", 0.9813, 0.4501, 0.9022], ["O", 0.4935, 0.1584, 0.6755], ["O", 0.8073, 0.1342, 0.6294], ["Sc", 0.9962, 0.6289, 0.9174], ["Sc", 0.7339, 0.6513, 0.8065], ["O", 0.8373, 0.8443, 0.6749], ["Sc", 0.1727, 0.6698, 0.6546], ["O", 0.4782, 0.8225, 0.9112], ["Sc", 0.4992, 0.3343, 0.6877], ["O", 0.9938, 0.4922, 0.9568], ["Nb", 0.2018, 0.4542, 0.7575], ["Nb", 0.3343, 0.9955, 0.6562], ["O", 0.8233, 0.851, 0.7814], ["Sc", 0.1692, 0.1685, 0.652], ["Sc", 0.8746, 0.0734, 0.9472], ["O", 0.9965, 0.5276, 0.6298], ["O", 0.9599, 0.1514, 0.8081], ["O", 0.3692, 0.7196, 0.814], ["O", 0.3006, 0.8439, 0.6776], ["O", 0.4935, 0.33, 0.7296], ["O", 0.2845, 0.4386, 0.9129], ["O", 0.6694, 0.6555, 0.9154], ["O", 0.167, 0.5995, 0.7646], ["O", 0.1781, 0.4993, 0.6755], ["Sc", 0.8282, 0.8073, 0.9395], ["O", 0.7938, 0.6374, 0.9621], ["O", 0.0135, 0.8252, 0.9233], ["Sc", 0.8426, 0.1219, 0.8847], ["O", 0.4621, 0.6835, 0.8634], ["O", 0.2032, 0.8569, 0.96], ["O", 0.4388, 0.1979, 0.8621], ["O", 0.3905, 0.5304, 0.7461], ["O", 0.0007, 0.6731, 0.8736], ["O", 0.3146, 0.6392, 0.6308], ["Sc", 0.8036, 0.307, 0.9322], ["Sc", 0.8301, 0.9546, 0.8195], ["O", 0.0, 0.1597, 0.6755], ["O", 0.2045, 0.3419, 0.6292], ["O", 0.4852, 0.3526, 0.9162], ["O", 0.4954, 0.0222, 0.6309], ["O", 0.9906, 0.6534, 0.6756], ["O", 0.2038, 0.6831, 0.9154], ["O", 0.0603, 0.3566, 0.7315], ["O", 0.7179, 0.936, 0.8607], ["O", 0.2, 0.8387, 0.6295], ["O", 0.2997, 0.3339, 0.8457], ["Nb", 0.0631, 0.8413, 0.8514], ["O", 0.6061, 0.525, 0.7771], ["Sc", 0.0904, 0.6332, 0.7988], ["Sc", 0.6677, 0.6683, 0.6544], ["Sc", 0.9753, 0.4707, 0.8598], ["O", 0.1766, 0.336, 0.9618], ["O", 0.9482, 0.6906, 0.786], ["O", 0.6651, 0.3465, 0.9599], ["O", 0.0353, 0.1522, 0.8716], ["Nb", 0.3224, 0.3334, 0.9372], ["O", 0.7833, 0.4796, 0.9139], ["Nb", 0.2028, 0.1669, 0.8676], ["O", 0.8396, 0.3472, 0.6764], ["O", 0.6827, 0.4999, 0.6756], ["O", 0.8093, 0.6333, 0.6301]]}, "definitions": "The barrier for holes is the channel's valence edge less the insulator's, and that for electrons is the insulator's conduction edge less the channel's. By our own rule, the glass's valence edge passes over one filled level for every 20 anions, which in oxides usually puts it 0.2 to 0.7 eV under the highest, and with nitrogen can put it further. Its conduction edge passes over up to as many empty levels that are spread over fewer than ten atoms.", "notes_on_the_results": {"known_limit": "Against 12 measured cases on GaN and SiC, ten of this method's conduction edges were within about 0.8 eV, as often high as low. MgO's was about 3 eV too low, and that of an oxide of Al and Ti 1.5 eV too high. So a change in the barrier for electrons between insulators was no better than predicting none. "}, "run_times": ["r²SCAN and HSE06 on the channel's crystal (4 atoms): 11 s on 16 vCPUs (Intel Xeon).", "melt, quench and vibrations of the glass with PET-MAD, 6 runs (104 atoms): 2,080 to 2,595 s each on 4 vCPUs (AMD EPYC).", "r²SCAN relaxation of the glass in the DFT code, 6 runs (104 atoms): 195 to 730 s each on 16 vCPUs (AMD EPYC, Intel Xeon).", "levels of the glass in the DFT code, once with HSE06 and twice with dielectric-dependent PBE0, 6 runs (104 atoms): 246 to 1,120 s each on 16 vCPUs (AMD EPYC, Intel Xeon).", "melt and quench of the insulator on the channel with PET-MAD, 10 runs (287 atoms): 770 to 1,794 s each on 16 vCPUs (AMD EPYC, Intel Xeon).", "r²SCAN relaxation of the stack in the DFT code, 10 runs (377 atoms): 385 to 1,036 s each on 16 vCPUs (AMD EPYC, Intel Xeon)."]}